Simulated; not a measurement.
{"formula": "TaS3", "space_group": "P2_1/m", "property": "relaxed structure and formation energy", "method": {"name": "r²SCAN+rVV10", "program": "dft", "known_error": "On layered crystals in our tests, it missed measured formation enthalpies by 0.08 eV per atom and volumes by 1.9% on average. Its competing phases and elements may have used any of our builds. Put on one zero, their energies agreed within 0.13 meV per atom in nine of ten, but about one magnetic run in fifty ended in another state."}, "notes": ["A learned potential took the relaxation's first steps, and DFT finished it. No distortion of lower symmetry was looked for, except any that an order of spins or orbitals brings, so the crystal may be unstable against one.", "The values with spin–orbit coupling rest on a further run, with no atom moved. All the others leave it out.", "The hull is built from a list of measured and predicted phases of these elements, in the same method. Most of those were relaxed by a learned potential and then loosely by DFT, which in a few left the potential's cell as it was.", "In our tests the cohesive energies of 22 transition metals missed by 0.4 eV per atom on average, and a compound carries its elements' errors in proportion.", "A label such as Ta1 counts that element's sites, in the structure's order.", "A crystal with this formula and space group has been made, but this one began from another, predicted structure, and needn't have the same arrangement of atoms.", "The formation energy is relative to bcc Ta and orthorhombic S₈."], "caution": "Some of these results are doubtful; see the notes after them.", "structure": {"cell": {"a": 9.404, "b": 3.386, "c": 9.869, "beta": 107.43}, "sites": [["Ta", "2e", 0.0529, 0.25, 0.3294], ["Ta", "2e", 0.37, 0.25, 0.8078], ["S", "2e", 0.1157, 0.25, 0.6028], ["S", "2e", 0.4307, 0.25, 0.0896], ["S", "2e", 0.5901, 0.25, 0.3679], ["S", "2e", 0.7387, 0.25, 0.6007], ["S", "2e", 0.7983, 0.25, 0.1297], ["S", "2e", 0.9188, 0.25, 0.8396]], "relaxed_in": "r²SCAN+rVV10", "before_relaxation": {"source": "a guess, made by putting other elements into another crystal's structure, and relaxing or resizing it with learned potentials", "space_group": "P2_1/m", "cell": {"a": 9.66, "b": 3.386, "c": 10.34, "beta": 108.22}, "sites": [["Ta", "2e", 0.0357, 0.25, 0.3363], ["Ta", "2e", 0.3764, 0.25, 0.8112], ["S", "2e", 0.1202, 0.25, 0.5992], ["S", "2e", 0.4314, 0.25, 0.0777], ["S", "2e", 0.5863, 0.25, 0.3493], ["S", "2e", 0.7602, 0.25, 0.6201], ["S", "2e", 0.7964, 0.25, 0.1365], ["S", "2e", 0.9077, 0.25, 0.82]]}}, "values": {"formation_energy_eV_per_atom": -0.957, "energy_above_hull_meV_per_atom": 8, "cohesive_energy_eV_per_atom": 5.35, "band_gap_eV": 0.14, "gap_is_direct": false, "least_direct_gap_eV": 0.39, "density_g_per_cm3": 6.14, "volume_Å3_per_atom": 18.74, "magnetic_order": "none", "formation_energy_with_spin_orbit_eV_per_atom": -0.952, "band_gap_with_spin_orbit_eV": 0.15, "least_direct_gap_with_spin_orbit_eV": 0.38, "dimensions_of_bonding": 2, "is_polar": false, "nearest_neighbours_Å": {"S–S": 2.3, "Ta–S": 2.45}, "neighbours": {"Ta1 and Ta2": "8 S at 2.45 to 2.67 Å", "S1": "4 Ta (2 at 2.54, 1 at 2.58 and 1 at 2.63 Å)", "S2": "3 Ta (2 at 2.50 and 1 at 2.67 Å) and 1 S at 2.71 Å", "S3": "2 S at 2.30 and 2.71 Å and 2 Ta at 2.53 Å", "S4": "2 S at 2.30 and 2.46 Å and 2 Ta at 2.52 Å", "S5": "3 Ta (2 at 2.52 and 1 at 2.61 Å)", "S6": "2 Ta at 2.45 Å and 1 S at 2.46 Å"}, "shortest_distances_of_other_pairs_Å": {"Ta–Ta": 3.39}, "lowest_mixture_of_other_formulas": [{"formula": "TaS2", "space_group": "P6_3/mmc", "share_of_atoms": 0.75, "formation_energy_eV_per_atom": -1.209, "structure_is_from": "the Materials Project"}, {"formula": "S", "share_of_atoms": 0.25}], "energy_above_that_mixture_meV_per_atom": -50}, "measured": ["Measured on TaS3 (orthorhombic, C2221): band gap 0.11 eV (charge-density-wave (Peierls) gap 2Δ, below the Peierls transition, magnetic susceptibility vs temperature).", "Measured on TaS3 (orthorhombic, C2221): band gap 0.14 eV (Peierls gap 2Δ of the charge-density-wave state).", "Measured on TaS3 (orthorhombic, C2221): band gap 0.14 eV (Peierls (CDW) gap 2Δ, below the Peierls transition, resistivity).", "Measured on TaS3 (phase not stated): density 5.959 g/cm³ (x-ray).", "Measured on TaS3 (monoclinic, P21/m): density 6.2 g/cm³ (X-ray diffraction).", "Measured on TaS3 (phase not stated): optical gap 0.16 eV (charge density wave state, full gap 2Delta, optical conductivity).", "Measured on TaS3 (C2/m): volume 19.46 Å³/atom (293 K, diffraction)."], "notes_on_the_results": {"notes": ["With a gap as narrow as this crystal's, r²SCAN+rVV10 can put the wrong valley lowest, as it does in Ge.", "Through its 8 S, each Ta shares faces with 2 Ta, edges with 4 Ta, and a corner with 1 Ta.", "The strongest bonds, judged by their lengths, form layers, and the shortest contact between those is S–S at 3.38 Å.", "The crystal lies 8 meV per atom above another structure of this formula, a measured one (COD 4514335) in space group P2_1/m too but with its atoms arranged differently. That structure has a formation energy of −0.964 eV per atom and 18.8 Å³ per atom, and is listed with 24 atoms in its primitive cell. On its own mesh of k-points, that structure's gap is zero in r²SCAN+rVV10.", "No moments survive from a start with parallel spins. The first, coarse run had moments, which died in the relaxation.", "The band gap is indirect, from a point near k = (0.33, 0.15, −0.13) to the zone-boundary point k = (0.5, 0, 0). The least direct gap lies at a point near k = (0.44, 0.05, −0.04). Here k is in the reciprocal axes of the conventional cell.", "In r²SCAN+rVV10, a gap as narrow as this crystal's is often half the real one, or less."]}, "run_times": {"relaxation_and_ground_state": ["The learned potential PET-MAD, first guess at the structure, which DFT may not use (16 atoms): 13 s on 4 vCPUs (AMD EPYC).", "r²SCAN+rVV10 single point, 3 runs (16 atoms): from 6 s (48 k-points, spin-polarised, light settings) to 9 s (144 k-points) on 16 vCPUs, summing to 22 s.", "r²SCAN+rVV10 single point, 2 runs (16 atoms, 48 k-points): 6 s (light settings) and 10 s on 4 vCPUs (AMD EPYC).", "r²SCAN+rVV10 relaxation, 3 runs (16 atoms): from 10 s (140 k-points, 2 steps) to 54 s (120 k-points, spin-polarised, 14 steps) on 16 vCPUs (AMD EPYC), summing to 1.9 min.", "r²SCAN+rVV10 single point with band energies, 4 runs (16 atoms, 84 k-points): from 4 s (bands at 10 k-points) to 14 s (bands at 150 k-points) on 16 vCPUs, summing to 37 s.", "r²SCAN+rVV10+SOC single point with band energies (16 atoms, 48 k-points, bands at 16 k-points): 14 s on 16 vCPUs (Intel Xeon).", "Together these used 52 vCPU-minutes."]}}